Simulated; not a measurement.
{"formula": "Tl3IBrF", "space_group": "P2_1/m", "property": "effective masses", "method": {"name": "r²SCAN+rVV10 without spin–orbit coupling or phonons, as the bare bands' conductivity masses, averaged over each edge's carriers at 300 K", "program": "The DFT code and BoltzTraP2 26.3.1", "known_error": "Without spin–orbit coupling, masses in compounds of Tl, Pb, Bi, Po or At can be far off, and in our tests on two lead chalcogenides were about four times the measured ones or more."}, "notes": ["A carrier's mass is the harmonic mean over directions.", "The distance to the next band is the least at one k-point, among the states within 0.1 eV of the edge.", "Spin–orbit coupling on its heavy atoms can change the masses markedly.", "Coordinates of k are in the reciprocal axes of the conventional cell.", "The remaining notes are on the crystal's structure and ground state.", "Without spin–orbit coupling, the gap in r²SCAN+rVV10 of a halide of Tl or Pb is typically about 10% too narrow.", "With spin–orbit coupling a gap in r²SCAN+rVV10 is usually too narrow, so it needn't be nearer the real one than the gap without."], "caution": "Some of these results are doubtful; see the notes after them.", "values": {"electron_mass_mₑ": 0.58, "electron_masses_by_direction_mₑ": {"along b": 0.36, "at 20° from c": 0.66, "at 20° from the normal to the bc plane": 1.1}, "electron_density_of_states_mass_mₑ": 1.4, "effective_density_of_conduction_states_at_300_K_per_cm3": 4.2e+19, "conduction_bottom_at": "near k = (0.1, 0, −0.46)", "distance_to_the_next_conduction_band_eV": 0.09, "hole_mass_mₑ": 0.93, "hole_masses_by_direction_mₑ": {"along b": 0.66, "at 7° from a": 0.71, "at 7° from the normal to the ab plane": 3.5}, "hole_density_of_states_mass_mₑ": 2.4, "effective_density_of_valence_states_at_300_K_per_cm3": 9.5e+19, "valence_top_at": "near k = (0, 0.46, 0.5)", "distance_to_the_next_valence_band_eV": 0.0}, "structure": {"cell": {"a": 8.296, "b": 4.797, "c": 9.69, "beta": 105.47}, "sites": [["Tl", "2e", 0.0204, 0.25, 0.367], ["Tl", "2e", 0.4624, 0.25, 0.2682], ["Tl", "2e", 0.8103, 0.25, 0.9447], ["I", "2e", 0.2725, 0.25, 0.8094], ["Br", "2e", 0.702, 0.25, 0.5746], ["F", "2e", 0.0815, 0.25, 0.1305]], "relaxed_in": "r²SCAN+rVV10", "starting_structure": "a calculated one from the Alexandria database"}, "ground_state": {"method": "r²SCAN+rVV10", "program": "dft", "energy_above_hull_meV_per_atom": 11, "magnetic_order": "none"}, "notes_on_the_results": {"notes": ["HSE06 puts the valence top at Γ, so the holes' masses may differ from these.", "With spin–orbit coupling the valence top is at Γ, so the holes' masses may differ from these."]}, "run_times": {"this_property": ["r²SCAN+rVV10 single point with band energies, 6 runs (12 atoms, 32 k-points): from 11 s (bands at 44 k-points) to 34 s (bands at 320 k-points) on 16 vCPUs (Intel Xeon), summing to 2.4 min.", "r²SCAN+rVV10 single point with band energies (12 atoms, 32 k-points, bands at 2 k-points): 12 s on 4 vCPUs (Intel Xeon).", "BoltzTraP2, band interpolation and Boltzmann transport (12 atoms, 6 bands, 773 irreducible k-points): 38 s on 4 vCPUs (AMD EPYC).", "Together these used 41 vCPU-minutes."]}}